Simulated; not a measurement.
{"formula": "Sc2WNi9", "space_group": "P4/mmm", "property": "Bader charges", "method": {"name": "r²SCAN, with Bader's analysis of the density", "program": "our DFT code", "known_error": "In our tests on over 100 crystals, our DFT code's and VASP's mean charges of an element differed by 0.01 e in the median, and by about 0.3 e at most, in perchlorates, where our DFT code's match a calculation with all the electrons."}, "notes": ["Sites are numbered by element in the order of the structure's list, and are given only where an element's atoms differ by 0.05 e or more.", "A Bader charge is not an oxidation state: in a salt it's usually smaller, and in an alloy it also counts how the atoms share the space.", "Our own script averages the atoms' charges, and gives any maximum of the density on a bond between two like atoms of a non-metal or metalloid to those atoms.", "Electrons between the atoms, as in an electride, count as an atom's unless the density has a maximum there.", "The values leave out spin–orbit coupling."], "structure": {"cell": {"a": 3.641, "c": 10.955}, "sites": [["Sc", "2g", 0, 0, 0.3364], ["W", "1a", 0, 0, 0], ["Ni", "1c", 0.5, 0.5, 0], ["Ni", "2e", 0, 0.5, 0.5], ["Ni", "2h", 0.5, 0.5, 0.3274], ["Ni", "4i", 0, 0.5, 0.1567]], "relaxed_in": "r²SCAN", "starting_structure": "a calculated one from the Alexandria database"}, "values": {"mean_charges_e": {"Sc": 1.51, "W": 0.81, "Ni": -0.42}, "charges_of_unlike_sites_e": {"Ni1": -0.24, "Ni2": -0.53, "Ni3": -0.52, "Ni4": -0.37}, "mean_basin_volumes_Å3": {"Sc": 9.3, "W": 13.5, "Ni": 12.6}}, "ground_state": {"method": "r²SCAN", "program": "our DFT code", "energy_above_hull_meV_per_atom": 21, "magnetic_order": "none"}, "run_times": {"this_property": ["Our DFT code, r²SCAN single point with Bader charges (12 atoms, 588 k-points): 74 s on 4 vCPUs (AMD EPYC)."]}}